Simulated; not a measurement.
{"formula": "LaMgPd2Ga2", "space_group": "P-3m1", "property": "orbital make-up of the electronic states", "method": {"name": "r²SCAN, with Löwdin's projections of the states", "program": "our DFT code", "known_error": "In our tests on 61 crystals, our DFT code and VASP agreed within 0.05 eV on a centre and 1 point on a share nine times in ten, but another choice of orbitals often changes a share by 10 to 60% of itself, and typically moves a centre by 0.1 eV, or by 0.3 for an early metal's d and 0.7 for a metal's p."}, "notes": ["Our DFT code projects the states on free atoms' orbitals, made orthogonal by Löwdin's method, and our own script averages over energy, so counts and shares are approximate.", "A shell's centre is the mean energy of the middle 80% of its filled states, over all its element's atoms, and its marks are the means around their 10% and 90% points. Its count includes its share of the bonds, so a formally empty shell has one too.", "Energies are from the Fermi level, and states are counted down to −12 eV, or −17 for La 5d, Ga 4s and Ga 4p. A shell may have gaps between its marks, so its centre is a mean and needn't be a level. Weight in a distant band can pull a mark far out, and the centre too.", "Densities of states are of both spins, and are converged to about 5%, except beside narrow peaks and in dips. Those at the Fermi level are averaged over about 0.1 eV, so beside a steep edge they take in its tail.", "The rest of the states lies in shells that aren't named, such as most elements' outer s, or in no orbital, as between the atoms. Most metals' empty p shells aren't projected on, so their neighbours' counts and shares take in part of that weight.", "The d shell of La is wide enough to take in part of the neighbours' states, so its weight in the filled states and at the Fermi level can be too high.", "The f shell of La is empty in the free atom, so its count is mixed in from other states, and its weight in the filled states and at the Fermi level depends much on the projection."], "structure": {"cell": {"a": 4.372, "c": 7.158}, "sites": [["La", "1a", 0, 0, 0], ["Mg", "1b", 0, 0, 0.5], ["Pd", "2d", "1/3", "2/3", 0.3536], ["Ga", "2d", "1/3", "2/3", 0.7195]], "relaxed_in": "r²SCAN", "starting_structure": "a calculated one from the Alexandria database"}, "values": {"filled_shells": {"La 5d": {"electrons_per_atom": 2.0, "centre_eV": -1.98, "lower_mark_eV": -6.0, "upper_mark_eV": -0.3}, "La 4f": {"electrons_per_atom": 0.1, "centre_eV": -1.37, "lower_mark_eV": -4.3, "upper_mark_eV": -0.1}, "Pd 4d": {"electrons_per_atom": 9.3, "centre_eV": -3.43, "lower_mark_eV": -4.8, "upper_mark_eV": -2.2}, "Ga 4s": {"electrons_per_atom": 1.3, "centre_eV": -6.43, "lower_mark_eV": -8.1, "upper_mark_eV": -1.9}, "Ga 4p": {"electrons_per_atom": 2.4, "centre_eV": -2.41, "lower_mark_eV": -5.2, "upper_mark_eV": -0.3}}, "states_at_the_fermi_level_per_eV_per_atom": 0.47, "mean_states_per_eV_per_atom_in_ranges_from_the_fermi_level": {"−1.5 to 0 eV": 0.5, "−0.3 to 0 eV": 0.49, "0 to 0.3 eV": 0.5, "0 to 1.5 eV": 0.5}, "shares_at_the_fermi_level_percent": {"Ga 4p": 43, "La 5d": 28, "Pd 4d": 14, "La 4f": 4, "Ga 4s": 3, "the rest": 9}, "states_at_the_fermi_level_per_eV_per_atom_of_its_element": {"La 5d": 0.78, "La 4f": 0.1, "Pd 4d": 0.19, "Ga 4s": 0.04, "Ga 4p": 0.6}}, "ground_state": {"method": "r²SCAN", "program": "our DFT code", "energy_above_hull_meV_per_atom": 24, "magnetic_order": "none"}, "notes_on_the_results": {"notes": ["Within 1.5 eV of the Fermi level the density of states, per eV and atom and averaged over about 0.1 eV, is highest (0.72) at −1.30 eV. It stays above half of that from −2.33 to −1.02 eV, which reaches beyond those 1.5 eV. Within 1.5 eV of the Fermi level it is lowest (0.26) at −0.80 eV."]}, "run_times": {"this_property": ["Our DFT code, r²SCAN single point with density of states (6 atoms, 405 k-points, 2,601-point k-mesh for the density of states): 34 s on 4 vCPUs (AMD EPYC)."]}}